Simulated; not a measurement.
{"formula": "AgH3C5O3S", "space_group": "P-1", "property": "infrared spectrum", "method": {"name": "r²SCAN, from the harmonic vibrations at Γ and the Born charges", "program": "dft", "known_error": "In our tests of r²SCAN on 200 measured infrared and Raman lines of 41 crystals, half of the frequencies were within 1.6% and nine in ten within 7%, soft ones worst, but no intensity was compared with a measurement."}, "notes": ["By symmetry, the optical modes are 39Ag, seen in Raman spectra alone; and 36Au, seen in infrared spectra alone.", "Only a few kinds of bond are examined in naming a mode's motion, so it may also stretch others.", "The lines are at their harmonic, transverse frequencies. Stability away from Γ wasn't calculated. Intensities are areas, averaged over directions and for a mole of the formula as it's written. A relative one has the largest as 100, and is null where symmetry forbids the line. Only the main shares of the kinetic energy are given.", "Harmonic stretches of bonds to H lie several per cent above the real ones.", "The remaining notes are on the crystal's structure and ground state.", "r²SCAN puts Cu's and Ag's filled d levels too high, so such a compound's gap is typically 0.6 to 1.1 eV too narrow, and can close."], "caution": "Some of these results are doubtful; see the notes after them.", "values": {"infrared_active_lines": 36, "strongest_line_cm-1": 1194, "its_intensity_km_per_mol": 686, "total_intensity_km_per_mol": 3086, "highest_polar_longitudinal_frequency_cm-1": 3240, "lines": [{"frequency_cm-1": 41, "symmetry": "Ag", "relative_intensity": null, "raman_active": true, "kinetic_energy": "Ag 67%, O 15%"}, {"frequency_cm-1": 54, "symmetry": "Ag", "relative_intensity": null, "raman_active": true, "kinetic_energy": "Ag 71%"}, {"frequency_cm-1": 63, "symmetry": "Ag", "relative_intensity": null, "raman_active": true, "kinetic_energy": "Ag 82%"}, {"frequency_cm-1": 74, "symmetry": "Au", "relative_intensity": 2, "raman_active": false, "kinetic_energy": "Ag 44%, O 32%, C 17%"}, {"frequency_cm-1": 82, "symmetry": "Au", "relative_intensity": 2, "raman_active": false, "kinetic_energy": "Ag 47%, O 30%"}, {"frequency_cm-1": 84, "symmetry": "Ag", "relative_intensity": null, "raman_active": true, "kinetic_energy": "O 39%, Ag 27%, S 17%", "motion": "turns C₁₀H₆O₆S₂ groups"}, {"frequency_cm-1": 97, "symmetry": "Au", "relative_intensity": 6, "raman_active": false, "kinetic_energy": "O 41%, Ag 35%"}, {"frequency_cm-1": 115, "symmetry": "Ag", "relative_intensity": null, "raman_active": true, "kinetic_energy": "O 57%, S 22%, Ag 18%", "motion": "turns C₁₀H₆O₆S₂ groups"}, {"frequency_cm-1": 141, "symmetry": "Au", "relative_intensity": 0, "raman_active": false, "kinetic_energy": "C 54%, O 34%", "motion": "bends C₁₀H₆O₆S₂ groups"}, {"frequency_cm-1": 146, "symmetry": "Ag", "relative_intensity": null, "raman_active": true, "kinetic_energy": "C 46%, O 41%", "motion": "turns C₁₀H₆O₆S₂ groups"}, {"frequency_cm-1": 160, "symmetry": "Ag", "relative_intensity": null, "raman_active": true, "kinetic_energy": "O 56%, C 24%", "motion": "bends C₁₀H₆O₆S₂ groups"}, {"frequency_cm-1": 163, "symmetry": "Au", "relative_intensity": 1, "raman_active": false, "kinetic_energy": "O 49%, C 36%", "motion": "bends C₁₀H₆O₆S₂ groups"}, {"frequency_cm-1": 194, "symmetry": "Au", "relative_intensity": 5, "raman_active": false, "kinetic_energy": "C 44%, O 31%", "motion": "bends C₁₀H₆O₆S₂ groups"}, {"frequency_cm-1": 204, "symmetry": "Ag", "relative_intensity": null, "raman_active": true, "kinetic_energy": "O 46%, C 42%", "motion": "bends C₁₀H₆O₆S₂ groups"}, {"frequency_cm-1": 212, "symmetry": "Au", "relative_intensity": 1, "raman_active": false, "kinetic_energy": "C 46%, O 33%", "motion": "bends C₁₀H₆O₆S₂ groups"}, {"frequency_cm-1": 223, "symmetry": "Ag", "relative_intensity": null, "raman_active": true, "kinetic_energy": "O 52%, C 26%, Ag 16%", "motion": "bends C₁₀H₆O₆S₂ groups"}, {"frequency_cm-1": 257, "symmetry": "Au", "relative_intensity": 0, "raman_active": false, "kinetic_energy": "C 48%, O 40%", "motion": "bends C₁₀H₆O₆S₂ groups"}, {"frequency_cm-1": 310, "symmetry": "Ag", "relative_intensity": null, "raman_active": true, "kinetic_energy": "O 57%, C 24%", "motion": "bends C₁₀H₆O₆S₂ groups"}, {"frequency_cm-1": 320, "symmetry": "Au", "relative_intensity": 3, "raman_active": false, "kinetic_energy": "O 63%, C 26%", "motion": "bends C₁₀H₆O₆S₂ groups"}, {"frequency_cm-1": 320, "symmetry": "Ag", "relative_intensity": null, "raman_active": true, "kinetic_energy": "C 47%, O 37%", "motion": "bends C₁₀H₆O₆S₂ groups"}, {"frequency_cm-1": 344, "symmetry": "Ag", "relative_intensity": null, "raman_active": true, "kinetic_energy": "O 56%, C 30%", "motion": "bends C₁₀H₆O₆S₂ groups"}, {"frequency_cm-1": 348, "symmetry": "Au", "relative_intensity": 4, "raman_active": false, "kinetic_energy": "O 44%, C 42%", "motion": "bends C₁₀H₆O₆S₂ groups"}, {"frequency_cm-1": 373, "symmetry": "Au", "relative_intensity": 0, "raman_active": false, "kinetic_energy": "C 57%, O 31%", "motion": "bends C₁₀H₆O₆S₂ groups"}, {"frequency_cm-1": 471, "symmetry": "Ag", "relative_intensity": null, "raman_active": true, "kinetic_energy": "C 52%, O 34%", "motion": "bends C₁₀H₆O₆S₂ groups"}, {"frequency_cm-1": 473, "symmetry": "Au", "relative_intensity": 4, "raman_active": false, "kinetic_energy": "C 54%, O 37%", "motion": "bends C₁₀H₆O₆S₂ groups"}, {"frequency_cm-1": 486, "symmetry": "Ag", "relative_intensity": null, "raman_active": true, "kinetic_energy": "C 67%, O 16%, H 15%", "motion": "bends C₁₀H₆O₆S₂ groups"}, {"frequency_cm-1": 519, "symmetry": "Au", "relative_intensity": 11, "raman_active": false, "kinetic_energy": "O 70%, S 15%", "motion": "bends C₁₀H₆O₆S₂ groups"}, {"frequency_cm-1": 520, "symmetry": "Ag", "relative_intensity": null, "raman_active": true, "kinetic_energy": "O 46%, C 44%", "motion": "bends C₁₀H₆O₆S₂ groups"}, {"frequency_cm-1": 537, "symmetry": "Ag", "relative_intensity": null, "raman_active": true, "kinetic_energy": "C 78%", "motion": "bends C₁₀H₆O₆S₂ groups"}, {"frequency_cm-1": 568, "symmetry": "Ag", "relative_intensity": null, "raman_active": true, "kinetic_energy": "C 42%, O 40%", "motion": "bends C₁₀H₆O₆S₂ groups"}, {"frequency_cm-1": 569, "symmetry": "Au", "relative_intensity": 11, "raman_active": false, "kinetic_energy": "O 52%, C 25%, S 18%", "motion": "bends C₁₀H₆O₆S₂ groups"}, {"frequency_cm-1": 573, "symmetry": "Ag", "relative_intensity": null, "raman_active": true, "kinetic_energy": "C 46%, O 38%", "motion": "bends C₁₀H₆O₆S₂ groups"}, {"frequency_cm-1": 595, "symmetry": "Au", "relative_intensity": 32, "raman_active": false, "kinetic_energy": "O 33%, C 32%, S 30%", "motion": "bends C₁₀H₆O₆S₂ groups"}, {"frequency_cm-1": 595, "symmetry": "Au", "relative_intensity": 11, "raman_active": false, "kinetic_energy": "C 63%", "motion": "bends C₁₀H₆O₆S₂ groups"}, {"frequency_cm-1": 644, "symmetry": "Ag", "relative_intensity": null, "raman_active": true, "kinetic_energy": "S 43%, O 35%, C 20%"}, {"frequency_cm-1": 667, "symmetry": "Au", "relative_intensity": 2, "raman_active": false, "kinetic_energy": "C 82%", "motion": "bends C₁₀H₆O₆S₂ groups"}, {"frequency_cm-1": 760, "symmetry": "Au", "relative_intensity": 8, "raman_active": false, "kinetic_energy": "C 74%"}, {"frequency_cm-1": 773, "symmetry": "Ag", "relative_intensity": null, "raman_active": true, "kinetic_energy": "C 53%, H 47%", "motion": "bends C₁₀H₆O₆S₂ groups"}, {"frequency_cm-1": 801, "symmetry": "Au", "relative_intensity": 2, "raman_active": false, "kinetic_energy": "C 83%", "motion": "bends C₁₀H₆O₆S₂ groups"}, {"frequency_cm-1": 834, "symmetry": "Au", "relative_intensity": 8, "raman_active": false, "kinetic_energy": "H 80%, C 20%", "motion": "bends C₁₀H₆O₆S₂ groups"}, {"frequency_cm-1": 836, "symmetry": "Ag", "relative_intensity": null, "raman_active": true, "kinetic_energy": "C 80%, H 17%"}, {"frequency_cm-1": 844, "symmetry": "Ag", "relative_intensity": null, "raman_active": true, "kinetic_energy": "C 59%, H 40%", "motion": "bends C₁₀H₆O₆S₂ groups"}, {"frequency_cm-1": 936, "symmetry": "Au", "relative_intensity": 2, "raman_active": false, "kinetic_energy": "H 71%, C 28%", "motion": "bends C₁₀H₆O₆S₂ groups"}, {"frequency_cm-1": 939, "symmetry": "Ag", "relative_intensity": null, "raman_active": true, "kinetic_energy": "H 72%, C 27%", "motion": "bends C₁₀H₆O₆S₂ groups"}, {"frequency_cm-1": 991, "symmetry": "Ag", "relative_intensity": null, "raman_active": true, "kinetic_energy": "C 43%, O 38%, H 18%"}, {"frequency_cm-1": 1002, "symmetry": "Au", "relative_intensity": 0, "raman_active": false, "kinetic_energy": "H 80%, C 20%", "motion": "bends C₁₀H₆O₆S₂ groups"}, {"frequency_cm-1": 1007, "symmetry": "Ag", "relative_intensity": null, "raman_active": true, "kinetic_energy": "H 66%, C 21%", "motion": "bends C₁₀H₆O₆S₂ groups"}, {"frequency_cm-1": 1020, "symmetry": "Au", "relative_intensity": 74, "raman_active": false, "kinetic_energy": "O 82%", "motion": "stretches S–O symmetrically"}, {"frequency_cm-1": 1060, "symmetry": "Ag", "relative_intensity": null, "raman_active": true, "kinetic_energy": "C 44%, O 34%"}, {"frequency_cm-1": 1063, "symmetry": "Au", "relative_intensity": 3, "raman_active": false, "kinetic_energy": "C 70%, H 29%", "motion": "stretches C–C"}, {"frequency_cm-1": 1090, "symmetry": "Ag", "relative_intensity": null, "raman_active": true, "kinetic_energy": "C 55%, H 42%"}, {"frequency_cm-1": 1147, "symmetry": "Ag", "relative_intensity": null, "raman_active": true, "kinetic_energy": "O 34%, H 34%, S 25%", "motion": "stretches S–O antisymmetrically"}, {"frequency_cm-1": 1151, "symmetry": "Au", "relative_intensity": 90, "raman_active": false, "kinetic_energy": "O 48%, S 36%", "motion": "stretches S–O antisymmetrically"}, {"frequency_cm-1": 1167, "symmetry": "Au", "relative_intensity": 31, "raman_active": false, "kinetic_energy": "H 49%, C 27%"}, {"frequency_cm-1": 1177, "symmetry": "Ag", "relative_intensity": null, "raman_active": true, "kinetic_energy": "H 44%, O 23%, S 18%"}, {"frequency_cm-1": 1192, "symmetry": "Ag", "relative_intensity": null, "raman_active": true, "kinetic_energy": "O 50%, S 40%", "motion": "stretches S–O antisymmetrically"}, {"frequency_cm-1": 1194, "symmetry": "Au", "relative_intensity": 100, "raman_active": false, "kinetic_energy": "O 40%, S 31%, H 15%", "motion": "stretches S–O antisymmetrically"}, {"frequency_cm-1": 1215, "symmetry": "Au", "relative_intensity": 15, "raman_active": false, "kinetic_energy": "H 45%, C 41%"}, {"frequency_cm-1": 1231, "symmetry": "Ag", "relative_intensity": null, "raman_active": true, "kinetic_energy": "H 49%, C 42%", "motion": "bends C₁₀H₆O₆S₂ groups"}, {"frequency_cm-1": 1246, "symmetry": "Au", "relative_intensity": 3, "raman_active": false, "kinetic_energy": "C 53%, H 41%"}, {"frequency_cm-1": 1367, "symmetry": "Ag", "relative_intensity": null, "raman_active": true, "kinetic_energy": "C 91%", "motion": "stretches C–C antisymmetrically"}, {"frequency_cm-1": 1372, "symmetry": "Au", "relative_intensity": 2, "raman_active": false, "kinetic_energy": "C 65%, H 35%", "motion": "stretches C–C"}, {"frequency_cm-1": 1412, "symmetry": "Au", "relative_intensity": 0, "raman_active": false, "kinetic_energy": "C 72%, H 28%", "motion": "stretches C–C antisymmetrically"}, {"frequency_cm-1": 1419, "symmetry": "Ag", "relative_intensity": null, "raman_active": true, "kinetic_energy": "C 63%, H 36%", "motion": "stretches C–C"}, {"frequency_cm-1": 1467, "symmetry": "Ag", "relative_intensity": null, "raman_active": true, "kinetic_energy": "C 58%, H 42%"}, {"frequency_cm-1": 1504, "symmetry": "Au", "relative_intensity": 6, "raman_active": false, "kinetic_energy": "C 79%, H 21%", "motion": "stretches C–C"}, {"frequency_cm-1": 1577, "symmetry": "Ag", "relative_intensity": null, "raman_active": true, "kinetic_energy": "C 93%", "motion": "stretches C–C antisymmetrically"}, {"frequency_cm-1": 1597, "symmetry": "Au", "relative_intensity": 0, "raman_active": false, "kinetic_energy": "C 87%", "motion": "stretches C–C"}, {"frequency_cm-1": 1615, "symmetry": "Ag", "relative_intensity": null, "raman_active": true, "kinetic_energy": "C 92%", "motion": "stretches C–C antisymmetrically"}, {"frequency_cm-1": 3179, "symmetry": "Au", "relative_intensity": 3, "raman_active": false, "kinetic_energy": "H 92%", "motion": "stretches C–H"}, {"frequency_cm-1": 3179, "symmetry": "Ag", "relative_intensity": null, "raman_active": true, "kinetic_energy": "H 92%", "motion": "stretches C–H"}, {"frequency_cm-1": 3195, "symmetry": "Ag", "relative_intensity": null, "raman_active": true, "kinetic_energy": "H 92%", "motion": "stretches C–H"}, {"frequency_cm-1": 3197, "symmetry": "Au", "relative_intensity": 3, "raman_active": false, "kinetic_energy": "H 92%", "motion": "stretches C–H"}, {"frequency_cm-1": 3239, "symmetry": "Ag", "relative_intensity": null, "raman_active": true, "kinetic_energy": "H 92%", "motion": "stretches C–H"}, {"frequency_cm-1": 3240, "symmetry": "Au", "relative_intensity": 1, "raman_active": false, "kinetic_energy": "H 92%", "motion": "stretches C–H"}]}, "structure": {"cell": {"a": 5.16, "b": 7.613, "c": 7.702, "alpha": 94.37, "beta": 106.73, "gamma": 94}, "sites": [["Ag", "2i", 0.205, 0.2636, 0.4026], ["H", "2i", 0.3083, 0.4316, 0.9767], ["H", "2i", 0.4026, 0.7066, 0.763], ["H", "2i", 0.4575, -0.0069, 0.2986], ["C", "2i", 0.0156, 0.2096, 0.8893], ["C", "2i", 0.0781, 0.9619, 0.0782], ["C", "2i", 0.2453, 0.3016, 1.0053], ["C", "2i", 0.3219, 0.0576, 0.1932], ["C", "2i", 0.4027, 0.2258, 0.1576], ["O", "2i", -0.0045, 0.5224, 0.3002], ["O", "2i", 0.1302, 0.8173, 0.4638], ["O", "2i", 0.432, 0.6797, 0.3145], ["S", "2i", 0.1493, 0.6937, 0.3122]], "relaxed_in": "r²SCAN", "starting_structure": "a measured one from the Crystallography Open Database"}, "ground_state": {"method": "r²SCAN", "program": "dft", "energy_above_hull_meV_per_atom": 251, "magnetic_order": "none"}, "notes_on_the_results": {"notes": ["The second strongest line, at 1151 cm⁻¹, is 90% as strong as the strongest, so a small error could make them change places.", "The Born charges, as means over directions and each element's atoms, are 1.23 for Ag, 0.15 for H, −0.08 for C, −1.58 for O and 3.45 for S. A line's dipole needn't follow from the mean Born charges, since their principal values run from −0.36 to 0.20 for C and from −2.74 to −0.97 for O."]}, "run_times": {"this_property": ["r²SCAN DFPT Γ-point phonons, permittivity and Born charges with their ground state (26 atoms, 60 k-points, further k-points of its own for the field's response): 80 s on 16 vCPUs (Intel Xeon)."]}}